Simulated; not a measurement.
{"formula": "VAs", "space_group": "P-6m2", "property": "electric field gradients and quadrupole couplings", "method": {"name": "r²SCAN", "program": "dft", "known_error": "In our tests on 74 crystals, 83 quadrupole couplings of various elements lay typically 10% from the measured ones, and within 25% four times in five, though small ones can be far off."}, "notes": ["The gradients are for atoms at rest. Vzz is the tensor's principal value of largest size. A coupling is the size of eQVzz/h, for the isotope's tabulated quadrupole moment Q (Stone, IAEA, INDC(NDS)-0833, 2021)."], "caution": "Some of these results are doubtful; see the notes after them.", "structure": {"cell": {"a": 3.249, "c": 3.278}, "sites": [["V", "1a", 0, 0, 0], ["As", "1d", "1/3", "2/3", 0.5]], "relaxed_in": "r²SCAN", "starting_structure": "a calculated one from the Open Quantum Materials Database"}, "values": {"sites": {"V": {"Vzz_1e21_V_per_m2": -0.4, "asymmetry": 0.0, "isotope": "51V", "quadrupole_coupling_size_MHz": 0.507, "highest_NQR_line_MHz": 0.109}, "As": {"Vzz_1e21_V_per_m2": -3.45, "asymmetry": 0.0, "Vzz_axis": "along c", "isotope": "75As", "quadrupole_coupling_size_MHz": 26.0, "highest_NQR_line_MHz": 13.0}}}, "ground_state": {"method": "r²SCAN", "program": "dft", "energy_above_hull_meV_per_atom": 147, "magnetic_order": "none"}, "notes_on_the_results": {"notes": ["By Löwdin's projections, As's p orbital along the axis of Vzz holds 1.28 electrons, and the two across it 1.22 each on average. These counts move charge from anions to cations, so they compare only between sites with like neighbours, and to about 0.03 electron. In our tests an imbalance of under 0.2 electron followed the gradient poorly.", "At V, a coarser mesh of k-points may change the gradient by up to a quarter, or by 0.04 × 10²¹ V/m² where it is small.", "The remaining notes are on the crystal's structure and ground state.", "The crystal lies 147 meV per atom above another structure of this formula, one from the Materials Project in space group Cmcm."]}, "run_times": {"this_property": ["r²SCAN single point with electric field gradients, 2 runs (2 atoms): 27 s (25×25×25 k-mesh) and 38 s (34×34×34 k-mesh) on 4 vCPUs (Intel Xeon).", "r²SCAN single point (2 atoms, 20×20×20 k-mesh): 19 s on 4 vCPUs (Intel Xeon).", "Together these used 5.6 vCPU-minutes."]}}